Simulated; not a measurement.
{"subject": "a clean grain boundary", "material": "Rh (fcc)", "boundary": "Σ3 (112)[1-10] symmetric tilt boundary", "method": "Plane-wave PAW DFT in our DFT code, at 0 K, without vibrations or spin–orbit coupling. The cell is a periodic bicrystal of 32 atoms, with two equivalent boundaries about 13 Å apart. r²SCAN relaxed its atoms (to 0.01 eV/Å, from a shaken start in place of the program's test for saddles) and its third vector, with the other two held at r²SCAN's bulk lattice. The boundary's energy is the bicrystal's excess over the perfect crystal, on the same k-points in the plane. The work of separation is the energy to part one boundary into two faces in the same repeat, so it has no plastic work and no larger reconstruction. The faces are as the cut leaves them, and may keep part of the boundary. r²SCAN relaxed the faces on a coarser mesh, and their energy is on the bicrystal's. The values in PBEsol and RPBE are single points on r²SCAN's structures, scaled evenly to each method's own bulk volume. The bicrystal's mesh has 192 k-points, a Gaussian smearing of 0.15 eV is extrapolated to none, and the smooth cutoff's middle is 450 eV in r²SCAN, 450 eV in PBEsol and 450 eV in RPBE. The search for lower electronic states was on for these energies.", "search": "Potentials only proposed the structures. 2,551 trials, many with annealing, varied the grains' slide and the boundary's number of atoms, in repeats of up to 5 coincidence cells. Most ran on the learned potential NEP89, and the learned potential PET-MAD ranked the best. The first two searches, which were independent, ended on the same energy. No other form came close on the potential, and r²SCAN relaxed this one. The cut is the weakest that the potential found among 15 flat and wavy ones, with the two weakest compared in r²SCAN.", "lab_check": "This sort missed its lab check, of clean boundaries in metals. The median of three of our higher-energy boundaries stood for a polycrystal. The energies were measured hot, and ours are at 0 K. Works of separation are unchecked.", "our_tests": "These are of samples from all our crystals. Of 62 boundaries searched again, about three times as long and from other seeds, 4 fell by 3 to 5% in energy and no other by over 1%. In 30, grains 1.7 times as thick changed the energy by 1.3% on average (at most 6.5%), and the excess volume by 0.03 Å (10% of its mean). Relaxing 13 again, with no symmetry and the program's own tolerances and test for saddles, left 12 within 0.5%, while one grain of the other transformed. On six, VASP's r²SCAN was within 3% of our DFT code's in the work of separation, and in the energy within 4%, or 0.003 J/m² for a twin of 0.02.", "geometry": {"relation": "The upper grain is the lower one turned by 180° about the boundary's normal.", "disorientation_deg": 60.0, "lower_grain's_directions": {"x": "[1-10]", "y": "[11-1]"}, "r²SCAN_lattice_constants_A": [3.801, 3.801, 3.801], "in_series": ["symmetric tilt about [1-10], at 70.5° (the tilt angle, which is 0° on (001))", "symmetric tilt about [-111], at 60.0° (the tilt angle, which is 0° on (110))", "the misorientation of the (111) twin, on other planes through [1-10], at 90.0° (the plane's inclination to (111))"]}, "boundary_energy_J_m2": {"r²SCAN": 0.969, "PBEsol": 1.089, "RPBE": 0.883}, "work_of_separation_J_m2": {"r²SCAN": 4.25, "PBEsol": 4.57, "RPBE": 3.35}, "agreement": "The methods agree on the sign of the boundary's energy, and span 21% of r²SCAN's value. The methods agree on the sign of the work of separation, and span 29% of r²SCAN's value.", "r²SCAN_form": {"about": "A bond joins atoms within 3.24 Å. An atom is disturbed if its nearest shells, of twelve or more atoms, lie, as a root mean square, over a tenth of the shortest bond from their places in either grain. A hole's radius is the distance from its middle to the nearest nucleus. Counts are for one boundary.", "excess_volume_A3_per_A2": 0.21, "repeat_in_coincidence_cells": 1, "repeat's_area_A2": 17.7, "the_boundary's_plane_is": "a glide plane", "disturbed_atoms_per_nm2": 33.9, "net_bonds_missing_per_nm2": 22.6, "bonds_cut_in_separation_per_nm2": 33.9, "shortest_distances_A": {"bicrystal": {"Rh–Rh": 2.59}, "bulk": {"Rh–Rh": 2.69}}, "roomiest_hole's_radius_A": {"bicrystal": 2.03, "bulk": 1.9}}, "r²SCAN_sites": {"about": "The 3 most disturbed of the boundary's unlike sites, and then the bulk's.", "columns": ["element", "height_over_the_boundary_A", "in_each_repeat", "bonds", "shortest_bond_A", "mean_bond_A", "voronoi_volume_A3", "bader_charge_e"], "rows": [["Rh", 0.53, 2, 10, 2.59, 2.65, 14.6, 0.0], ["Rh", 1.35, 2, 11, 2.59, 2.65, 13.8, -0.01], ["Rh", 1.97, 2, 11, 2.66, 2.7, 14.8, 0.0], ["Rh", "bulk", null, 12, 2.69, 2.69, 13.7, 0.0]]}, "r²SCAN_structure": {"about": "The relaxed bicrystal, in Cartesian Å. One boundary lies at z = 12.62, and the other at about 0.", "cell": [[2.687, 0.0, 0.0], [0.0, 6.583, 0.0], [0.0, 0.0, 25.238]], "atoms": ["Rh 0.67 1.58 0.53", "Rh 2.02 6.04 1.35", "Rh 0.67 3.81 1.97", "Rh 2.02 1.64 2.81", "Rh 0.67 6.02 3.65", "Rh 2.02 3.83 4.33", "Rh 0.67 1.65 5.15", "Rh 2.02 6.04 5.96", "Rh 0.67 3.84 6.66", "Rh 2.02 1.64 7.47", "Rh 0.67 6.04 8.29", "Rh 2.02 3.85 8.97", "Rh 0.67 1.65 9.80", "Rh 2.02 6.06 10.65", "Rh 0.67 3.84 11.27", "Rh 2.02 1.71 12.09", "Rh 2.02 5.00 13.15", "Rh 0.67 0.55 13.97", "Rh 2.02 2.77 14.59", "Rh 0.67 4.94 15.43", "Rh 2.02 0.56 16.26", "Rh 0.67 2.75 16.95", "Rh 2.02 4.94 17.77", "Rh 0.67 0.54 18.57", "Rh 2.02 2.75 19.28", "Rh 0.67 4.94 20.09", "Rh 2.02 0.54 20.90", "Rh 0.67 2.73 21.59", "Rh 2.02 4.94 22.42", "Rh 0.67 0.52 23.27", "Rh 2.02 2.74 23.89", "Rh 0.67 4.87 24.70"]}, "run_times": ["search for the boundary's low forms, on the learned potential NEP89 (in LAMMPS) and the learned potential PET-MAD, 2 runs: 506 to 508 s each on 16 vCPUs (AMD EPYC, Intel Xeon).", "r²SCAN relaxation of the bulk, in our DFT code (1 atoms): 15 s on 16 vCPUs (AMD EPYC).", "r²SCAN relaxation of one form of the boundary, with single points of it and of the perfect crystal, in our DFT code (32 atoms): 110 s on 8 vCPUs (AMD EPYC).", "search for the boundary's lowest vacancy and self-interstitial, on the search's potentials (128 atoms): 143 s on 16 vCPUs (AMD EPYC).", "r²SCAN relaxation of the boundary's supercell, in our DFT code, 2 runs (128 atoms): 38 to 120 s each on 16 vCPUs (AMD EPYC).", "search for the weakest cut, on the learned potential PET-MAD (32 atoms): 26 s on 16 vCPUs (Intel Xeon).", "r²SCAN relaxation and single point of the cleaved cell, in our DFT code, 2 runs (32 atoms): 518 to 859 s each on 16 vCPUs (AMD EPYC).", "r²SCAN single points of the bicrystal and the perfect crystal, in our DFT code (32 atoms): 285 s on 16 vCPUs (AMD EPYC).", "PBEsol relaxation of the bulk, in our DFT code (1 atoms): 12 s on 16 vCPUs (AMD EPYC).", "PBEsol single points of the bicrystal and the perfect crystal, in our DFT code (32 atoms): 124 s on 8 vCPUs (AMD EPYC).", "PBEsol single point of the cleaved cell, in our DFT code (32 atoms): 103 s on 16 vCPUs (AMD EPYC).", "RPBE relaxation of the bulk, in our DFT code (1 atoms): 13 s on 16 vCPUs (AMD EPYC).", "RPBE single points of the bicrystal and the perfect crystal, in our DFT code (32 atoms): 131 s on 8 vCPUs (AMD EPYC).", "RPBE single point of the cleaved cell, in our DFT code (32 atoms): 92 s on 16 vCPUs (AMD EPYC)."]}